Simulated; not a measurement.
{"formula": "YPtZn", "space_group": "Cmcm", "property": "electric field gradients and quadrupole couplings", "method": {"name": "r²SCAN", "program": "dft", "known_error": "These runs use's own PAW data, which differ from the ground state's."}, "notes": ["The gradients are for atoms at rest. Vzz is the tensor's principal value of largest size. A coupling is the size of eQVzz/h, for the isotope's tabulated quadrupole moment Q (Stone, IAEA, INDC(NDS)-0833, 2021).", "Spin–orbit coupling is left out, which can move the gradients at and beside Pt. In our tests it moved some heavy elements' by next to nothing, and Bi's in Bi₂Se₃ by over half.", "We haven't compared a gradient at Pt with measurement, so the known error doesn't cover it."], "caution": "Some of these results are doubtful; see the notes after them.", "structure": {"cell": {"a": 4.276, "b": 9.904, "c": 5.492}, "sites": [["Y", "4c", 0, 0.2924, 0.25], ["Pt", "4c", 0, 0.5931, 0.25], ["Zn", "4a", 0, 0, 0]], "relaxed_in": "r²SCAN", "starting_structure": "a calculated one, made by putting other elements into a structure from the Materials Project or the Crystallography Open Database and relaxing it with the learned potential PET-OMat"}, "values": {"sites": {"Y": {"Vzz_1e21_V_per_m2": 3.94, "asymmetry": 0.4}, "Pt": {"Vzz_1e21_V_per_m2": 10.2, "asymmetry": 0.34, "Vzz_axis": "along b (towards a neighbouring Y)"}, "Zn": {"Vzz_1e21_V_per_m2": 7.3, "asymmetry": 0.47, "isotope": "67Zn", "quadrupole_coupling_size_MHz": 21.5, "highest_NQR_line_MHz": 6.21}}}, "ground_state": {"method": "r²SCAN", "program": "dft", "energy_above_hull_meV_per_atom": 25, "magnetic_order": "none"}, "notes_on_the_results": {"notes": ["By Löwdin's projections in the DFT code, Pt's d orbitals hold 9.12 electrons, and dxy + dx²−y² − (dxz + dyz)/2 − dz² is −0.02, with z along the axis of Vzz. These counts move charge from anions to cations, so they compare only between sites with like neighbours, and to about 0.03 electron. A positive imbalance makes Vzz more positive, but uneven p orbitals, which aren't counted, often outweigh it.", "The gradient at Pt is what is left of large parts that cancel.", "At Y and Zn, a coarser mesh of k-points may change the gradient by up to a quarter, or by 0.04 × 10²¹ V/m² where it is small.", "The remaining notes are on the crystal's structure and ground state.", "The crystal lies 25 meV per atom above another structure of this formula, one built by analogy with a form of ErPtZn, in space group Pnma."]}, "run_times": {"this_property": ["r²SCAN single point with electric field gradients (6 atoms, 3,600 k-points): 3.6 min on 4 vCPUs (Intel Xeon).", "r²SCAN single point with electric field gradients on a coarser k-mesh as a check (6 atoms, 1,620 k-points): 53 s on 4 vCPUs (Intel Xeon).", "r²SCAN single point (6 atoms, 756 k-points): 32 s on 4 vCPUs (Intel Xeon).", "Together these used 20 vCPU-minutes."]}}